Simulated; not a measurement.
{"formula": "KTaO3", "space_group": "Pm-3m", "property": "a calculation that gave no result", "of": "the paramagnet's gap, local moments and mass enhancement, from its d electrons' repulsion", "method": {"name": "DFT+DMFT, starting from the crystal as relaxed in r²SCAN", "program": "Quantum ESPRESSO 7.5", "settings": {"double_counting": "following", "bands": "pbesol", "kelvin": 600, "anion_u": true}, "in_general": "Dynamical mean-field theory solves open d shells' density–density repulsion by quantum Monte Carlo, without magnetic order, spin–orbit coupling or correlations between atoms. It starts from DFT, with a fixed U lowering anions' p levels. U is from linear response (±0.5 eV), and J 70% of the atom's. Gaps are mostly within 1 eV of measurement (Fe₂O₃'s is nearly doubled), γ within about threefold. Some Mott insulators stay metallic. This calculation starts from PBEsol's bands. In our tests its gaps on r²SCAN's and PBEsol's bands differed by up to about 0.8 eV, either way. On r²SCAN's its γ was lower in 9 of 10 metals, typically by 15%, and so further below measurement in 8. On r²SCAN's bands over a third of the high-spin oxides of Mn, Fe and Co didn't settle, and so got no values. On PBEsol's, the fluoride MnF₂'s gap is 2 to 4 eV too narrow. Quantum ESPRESSO gives the bands and U. TRIQS gives the orbitals and lattice sums, and w2dynamics the Monte Carlo, which TRIQS repeats. Our own scripts run the loop, fit the self-energy, and derive gaps, masses and γ."}, "notes": ["Its times may leave out other runs that it had begun."], "structure": {"cell": {"a": 3.99}, "sites": [["K", "1a", 0, 0, 0], ["Ta", "1b", 0.5, 0.5, 0.5], ["O", "3c", 0, 0.5, 0.5]], "relaxed_in": "r²SCAN", "starting_structure": "a measured one from the Crystallography Open Database"}, "notes_on_the_results": {"notes": ["In PBEsol without spin, the d shell of Ta has under 0.25 states in the nearest 1.5 eV of the filled bands or of the empty ones. That is this method's cut-off, so it finds no open shell to correlate."]}, "run_times": {"this_calculation": ["Quantum ESPRESSO, PBEsol ground state with its orbital projections (5 atoms): 7 s on 16 vCPUs (Intel Xeon)."]}}